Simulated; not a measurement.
{"film": "amorphous In–Zn oxide (In:Zn = 2:1)", "defect": "one Cl in place of an O", "series": "Cl atoms in place of O in amorphous In–Zn oxide (In:Zn = 2:1), from site to site", "method": "Plane-wave PAW DFT in our DFT code, at the one k-point (¼, ¼, ¼) and at the film's own fixed lattice. r²SCAN found the structures, with the middle of a smooth cutoff at 330 eV in the searches and then at 540 eV. HSE06, DD-PBE0 and HISS are single points at those structures, at 510 eV. DD-PBE0 has 1/ε∞ = 0.246 of exact exchange, by the film's calculated ε∞, and HISS is a double range-separated hybrid. An even number of electrons was relaxed without spin, and then tested for a lower magnetic state in r²SCAN, but not in the hybrids. \"HSE06, relaxed\" is no single point, but has each structure converged again in HSE06. At each charge DFT relaxed starting structures about the site. Where a first round of those gave a form of the wanted sort, with an even number of electrons, a learned potential proposed more. The lowest form of that sort was taken, which needn't be the lowest in the cell. Where hops were searched, it then settled, step by step, into any lower minimum that it reaches with its charge kept, either over less than 0.2 eV or, if that minimum is no hop away, by a way no higher than its lowest hop. The film wasn't annealed about it. At +1 it's the ion Cl⁻ at the chosen O's site, or within 2.5 Å of it. At −1, r²SCAN searched for a form that traps two further electrons on metals, of which one lies within 4.2 Å of that site or of the ion. Where there is none, or the level (+1/−1) lies over the conduction edge, it's a shallow donor as far as this search shows, and any such trap is at most metastable. Its starts had the ion at or beside its site, so that form and level are for an ion that has had no time to diffuse away. Parting into a neutral vacancy and a distant ion is often lower, and is estimated apart, where both were calculated. That adds the vacancy's formation energy to that of the added ion that is its cell's lowest in r²SCAN, with no interaction or barrier. Charge 0 wasn't searched, since all three traps of one electron that we tested gave it to the band in a larger cell. A formation energy has the Fermi level at the same method's conduction edge, counts Cl from ½Cl₂ and O from ½O₂ at rest, and has Kumagai and Oba's correction for a charge's images. A level (q/q′) is the Fermi level at which those charges' lowest forms tie. Unless they say otherwise, levels are counted from the same method's conduction edge in the perfect cell, with its atoms at rest, so a positive one is in the band. The valence edge is that cell's highest filled level, and a level under it means that the holes would rather be in the band. Two charges' forms may lie at different places, and what is calculated from both then includes the energy of that move. The edges are from a 2×2×2 mesh through Γ. Electrons that spread over more than a quarter of the atoms are the band's, and give no value. Atoms' charges and spins, lengths and harmonic wavenumbers are r²SCAN's, the last with all but the defect's own atoms held. A free energy adds the ideal gases, those atoms' modes and an O₂'s spin states, less the chosen O's three modes for each O of the film that those atoms include or replace, and no other change in the film's vibrations or edges. To see whether the glass itself had relaxed, each of r²SCAN's forms was undone and relaxed, which can miss a gain. A form one hop away wasn't, and may include one. It's the end of a hop that was recorded, and others may end lower. In, Ga and Zn count as bonded to O, F or N within 2.65, 2.35 and 2.5 Å, and to Cl within 0.35 more. Two anions are bonded within 2.1 Å, or 2.3 with Cl. A metal's count of O leaves out an added O₂. Its bond to O is broken or made if it passes that length by 0.15 Å on both sides. Coordinates are in Å from the middle of the defect's anions, or from the O that has most of a lone hole, as are a form's distances to the chosen site and to other forms. The film's change leaves out any atom that is added or taken out, with its bonds.", "film's_making": "The film is modelled by 8 cubic, periodic and stoichiometric cells of 168 atoms, with no surface and no hydrogen of their own. A learned potential cooled each from a melt, at 30 K/ps from 1,900 to 700 K, at no pressure. Most compositions were cooled more slowly, but those like this one then tend to crystallise. r²SCAN relaxed the cells to zero pressure, though a cube keeps a shear stress of about 1 GPa, and aged them: it put a vacancy (neutral, and +2) or a proton at each O, or a hydride beside each metal atom, relaxed, undid that and relaxed again, and kept any form that was over 0.04 eV lower with no O–O or metal–metal bond. A wider search can still find lower ones. A sputtered or ALD film isn't made so, and its structure may differ.", "known_errors": "At 30 sites of ten such defects in three compositions, r²SCAN's search was repeated with up to twice the starts and other random shakes. Of their 55 forms, 51 kept their energy within 0.05 eV. The other four differed by 0.3 to 0.5 eV (20 to 35% of r²SCAN's mean gap), two each way, so a search can miss a lower form. The two that fell were among the five traps beside F or Cl, so the level (+1/−1) may well be too high, there by 0.15 eV. In cells four times as large, relaxed again in r²SCAN at the lower cutoff and with no new search, 55 formation energies moved by 0.13 eV, and 39 levels by 0.12 (root mean squares; both about 9% of that gap). Those of charged added O, of two holes and of two trapped electrons moved by up to 0.5. At the same structures, 16 r²SCAN levels differed in VASP by 0.04 eV, and 47 formation energies by 0.08 (root mean squares; 3 and 6% of that gap). At 15 sites this defect's formation energy at +1 was higher there, by 0.13 eV (9%) on average, for a reason that we haven't traced. From each method's conduction edge, 27 two-electron levels of added O, and of N, F or Cl in an O's place, lay on average 0.60 eV higher in r²SCAN than in the RPA with G₀W₀'s edge, and 0.42 higher in HSE06 (20 and 14% of G₀W₀'s gap). DD-PBE0's and HISS's differed from the RPA's by 2 and 4% of it (root mean squares).", "lab_check": "No energy or level of this defect in an amorphous film was compared with a measurement, so those and their trends with composition are unchecked. In crystals, the enthalpies of making ZnCl₂, GaCl₃ and InCl₃ from their metals' oxides and Cl₂, with O₂ given off, were compared with measured ones, at 298 K and with r²SCAN's harmonic modes. HSE06's were 0.06 eV off for each Cl (a root mean square; 25% of these small enthalpies), within our bar of 0.2 eV, r²SCAN's 28%, DD-PBE0's 24% and HISS's 9%. HSE06's changes between metals were off by 12% of the measured changes, within our bar of 50%. None has dispersion, which would lower these open crystals, so errors may cancel there. HSE06's gap of amorphous InGaZnO₄ is 21% under measured ones, and DD-PBE0's and HISS's are 8 to 9% over.", "cell": {"atoms": "In48 Zn24 O96", "side_Å": 13.05, "film's_density_g/cm³": 6.48}, "site": "cell 1, site 108 (In2Zn2), an O that was chosen at random, apart from its cell's others", "that_O_in_the_perfect_film": {"its_metals_(and_how_many_O_each_has)": "Zn at 1.96 Å (4 O), Zn at 2.04 Å (4 O), In at 2.13 Å (5 O), In at 2.20 Å (5 O)", "Bader_charge_e": -1.29, "electron's_potential_energy_over_the_mean_at_O_eV": -0.21, "atoms_within_3.5_Å_of_it_xyz": "O 0.00 0.00 0.00; Zn -1.69 0.99 -0.06; Zn 0.09 -1.12 1.71; In 0.52 -1.32 -1.59; In 1.81 1.24 -0.12; O 2.39 -0.48 -1.22; O 1.07 2.38 1.41; O 1.74 -2.12 1.34; O -1.11 2.60 -1.20; O -1.57 -2.16 1.53; O -1.57 2.23 1.48; O -1.32 -2.38 -1.58; O -3.15 -0.24 0.36; Zn -2.62 -2.03 -0.23; Zn -0.31 1.66 2.89; O -0.44 -0.22 3.35; Zn -0.36 3.44 0.49"}, "cell's_gap_eV": {"r²SCAN": 0.94, "HSE06": 1.98, "DD-PBE0": 2.62, "HISS": 2.84, "HSE06, relaxed": 2.05}, "calculated_static_permittivity_in_the_correction": 14.2, "charges": [{"charge": "+1", "starting_structures": "24", "it_is": "a chloride ion", "its_anions": [{"atom": "Cl", "its_metals_(and_how_many_O_each_has)": "Zn at 2.34 Å (4 O), Zn at 2.53 Å (3 O), In at 2.58 Å (5 O), In at 2.63 Å (4 O)", "Bader_charge_e": -0.66}], "from_the_chosen_site_Å": 0.21, "film's_change": {"furthest_move": "Zn by 0.88 Å", "move_over_0.5_Å": "2 Zn", "bonds_broken": "2 Zn–O", "bonds_made": "2 Zn–O"}, "atoms_within_3.5_Å_xyz": "Cl 0.00 0.00 0.00; Zn -1.97 1.25 -0.17; Zn 0.35 -1.41 2.07; In 0.99 -1.45 -1.88; In 2.23 1.39 -0.12; O 2.61 -0.41 -1.12; Zn -2.23 -1.98 -0.23; O -0.94 -2.36 -1.60; O 1.28 2.33 1.44; O -1.42 2.20 1.51; O -1.34 -2.23 1.63; O -3.04 -0.34 0.50; O -0.95 2.80 -1.15; O 1.97 -2.19 1.39; Zn -0.14 1.61 2.91; Zn -0.16 3.42 0.55", "its_own_atoms'_wavenumbers_cm⁻¹": [298, 232, 170], "formation_energy_eV": {"r²SCAN": 1.12, "HSE06": 1.32, "DD-PBE0": 1.61, "HISS": 1.66, "HSE06, relaxed": 1.37}, "of_which_the_images'_correction_in_r²SCAN_eV": 0.05, "to_add_for_a_free_energy_eV": {"against": "1 bar of Cl₂ and 0.2 bar of O₂", "100 °C": -0.03}}, {"charge": "−1", "starting_structures": "31, of which 31 shared their charge with a band, or had no bond to hold it", "no_form": "r²SCAN found none here, and the hybrids weren't tried."}], "levels_from_the_conduction_edge_eV": "None was found: in r²SCAN no form kept further electrons at the defect, so there it's probably a shallow donor.", "formation_energy_of_this_site's_bare_vacancy,_before_any_settling_elsewhere,_by_charge_eV": {"+2": {"r²SCAN": 2.49, "HSE06": 2.67, "DD-PBE0": 3.26, "HISS": 3.74}, "0": {"r²SCAN": 3.58, "HSE06": 3.3, "DD-PBE0": 3.32, "HISS": 3.7, "HSE06, relaxed": 3.31}}, "energy_of_filling_it_from_½Cl₂,_with_electrons_at_the_conduction_edge_eV": {"from charge 0 to +1": {"r²SCAN": -2.46, "HSE06": -1.98, "DD-PBE0": -1.71, "HISS": -2.04, "HSE06, relaxed": -1.94}, "from charge +2 to +1": {"r²SCAN": -1.37, "HSE06": -1.34, "DD-PBE0": -1.64, "HISS": -2.08}}, "if_it_parts_into_that_vacancy_and_a_distant_ion": {"added_ions_compared_in_this_cell": 1, "formation_energy_of_the_lowest_at_−1_eV": {"r²SCAN": -0.53, "HSE06": -0.24, "DD-PBE0": -0.54, "HISS": -0.75, "HSE06, relaxed": -0.33}, "its_sum_with_the_neutral_vacancy's_eV": {"r²SCAN": 3.05, "HSE06": 3.06, "DD-PBE0": 2.78, "HISS": 2.95, "HSE06, relaxed": 2.98}, "level_(+1/−1)_with_that_sum,_from_the_conduction_edge_eV": {"r²SCAN": 0.96, "HSE06": 0.87, "DD-PBE0": 0.58, "HISS": 0.65, "HSE06, relaxed": 0.81}}, "notes": ["At charge +1, this is the form into which it settled while its hops were searched, 0.11 eV under the first search's lowest in r²SCAN. "], "note_on_the_runs": "A run of rough relaxations has up to four, with the time of all and the steps of the longest.", "run_times": ["rough r²SCAN relaxations of a search, in our DFT code, 19 runs (168 atoms): 58 to 1,255 s each on 4 vCPUs (AMD EPYC, Intel Xeon).", "relaxations with a learned potential, and not DFT (168 atoms): 7 s on one shared H100.", "r²SCAN relaxation and single point, in our DFT code, 4 runs (168 atoms): 201 to 287 s each on 8 vCPUs (AMD EPYC, Intel Xeon).", "single points in HSE06, DD-PBE0, HISS, with the search for lower states, in our DFT code, 2 runs (168 atoms): 40 to 44 s each on one H100.", "HSE06 relaxation and single point, in our DFT code, 2 runs (168 atoms): 21 to 32 s each on one H100.", "r²SCAN force constants by finite differences, in our DFT code, 3 runs (168 atoms): 168 to 292 s each on 8 vCPUs (AMD EPYC, Intel Xeon).", "the molecule Cl₂ in each method, with its modes, in our DFT code (2 atoms): 154 s on 8 vCPUs (AMD EPYC 9755).", "the molecule O₂ in each method, in our DFT code (2 atoms): 246 s on 8 vCPUs (AMD EPYC).", "single points in HSE06, DD-PBE0, HISS, with the search for lower states, in our DFT code (168 atoms): 57 s on one H200.", "HSE06 relaxation and single point, in our DFT code (168 atoms): 25 s on one H200.", "single points in r²SCAN, HSE06, DD-PBE0, HISS, with the search for lower states, in our DFT code (168 atoms): 126 s on one H200.", "single points in HSE06, with the search for lower states, in our DFT code (168 atoms): 40 s on one H200."]}